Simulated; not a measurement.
{"formula": "Na14Cd2O9", "space_group": "P-3", "property": "Seebeck coefficient against doping and temperature", "of": {"carriers": "electrons"}, "method": {"name": "Boltzmann equation at a constant relaxation time, on r²SCAN's bands with spin–orbit coupling", "program": "The DFT code and BoltzTraP2 26.3.1", "known_error": "In our only tests with gaps over 1 eV in r²SCAN, on three oxides and TiCoSb, whose gaps reach 2.2 eV, it fell short of all 14 measured coefficients, typically by a third. Our checks add no k-points between the lines that a note describes, so a value can occasionally be off by several times what they show, above all where many bands cross near an edge, as in a supercell."}, "notes": ["Each mass is that of one parabolic band with as many electrons and the same conductivity or Seebeck coefficient.", "The values without an axis are for grains of all orientations side by side.", "While one sign of carrier conducts, the coefficient depends on how the relaxation time changes with energy, and not on its length. The second set of values has scattering in proportion to the density of states, which in doped crystals missed measurements by more, nearly always falling short, and sometimes had the wrong sign.", "The highest power factor is sought among the dopings of 10¹⁷ to 10²¹ per cm³ that give the coefficient the carriers' own sign, and leave the Fermi level within 0.5 eV of the gap.", "Doping only moves the Fermi level in the static crystal's bands, which is crude at 10²¹ per cm³. Phonon drag and polarons are left out, and whether the crystal can be so doped or so heated isn't calculated.", "The remaining notes are on the crystal's structure and ground state.", "The gap of an oxide of Zn, Cd, In or tetravalent Sn in r²SCAN is often half the real one."], "caution": "Some of these results are doubtful; see the notes after them.", "structure": {"cell": {"a": 6.728, "c": 9.374}, "sites": [["Na", "2c", 0, 0, 0.2539], ["Na", "6g", 0.0411, 0.3583, 0.0922], ["Na", "6g", 0.0609, 0.6867, 0.4094], ["Cd", "2d", "1/3", "2/3", 0.7403], ["O", "1a", 0, 0, 0], ["O", "2d", "1/3", "2/3", 0.9753], ["O", "6g", 0.0388, 0.6947, 0.6598]], "relaxed_in": "r²SCAN", "starting_structure": "a calculated one from the Materials Project"}, "values": {"net_doping_per_cm3": [1e+18, 1e+19, 1e+20, 1e+21], "seebeck_coefficient_microvolt_per_K": {"300 K": [-358, -173, -50, null], "600 K": [-450, -256, -96, null], "900 K": [-505, -309, -134, null]}, "seebeck_coefficient_with_scattering_by_density_of_states_microvolt_per_K": {"300 K": [-312, -133, -29, null], "600 K": [-400, -208, -60, null], "900 K": [-452, -257, -90, null]}, "seebeck_coefficient_by_axis_microvolt_per_K": {"a": {"300 K": [-358, -173, -50, null], "600 K": [-450, -256, -96, null], "900 K": [-505, -309, -134, null]}, "c": {"300 K": [-358, -173, -50, null], "600 K": [-450, -256, -96, null], "900 K": [-504, -309, -134, null]}}, "conductivity_over_relaxation_time_1e18_per_ohm_m_s": {"300 K": [0.078, 0.77, 7.0, null], "600 K": [0.075, 0.74, 6.9, null], "900 K": [0.072, 0.71, 6.7, null]}, "conductivity_over_relaxation_time_by_axis_1e18_per_ohm_m_s": {"a": {"300 K": [0.078, 0.77, 7.0, null], "600 K": [0.075, 0.74, 6.9, null], "900 K": [0.072, 0.71, 6.7, null]}, "c": {"300 K": [0.078, 0.77, 7.0, null], "600 K": [0.075, 0.74, 6.9, null], "900 K": [0.072, 0.71, 6.7, null]}}, "fermi_level_above_the_conduction_band_bottom_eV": {"300 K": [-0.04, 0.03, 0.21, null], "600 K": [-0.14, -0.01, 0.2, null], "900 K": [-0.26, -0.07, 0.18, null]}, "conductivity_mass_in_electron_masses": {"300 K": [0.36, 0.37, 0.4, null], "600 K": [0.38, 0.38, 0.41, null], "900 K": [0.39, 0.4, 0.42, null]}, "seebeck_mass_in_electron_masses": {"300 K": [0.35, 0.35, 0.37, null], "600 K": [0.36, 0.36, 0.37, null], "900 K": [0.36, 0.36, 0.38, null]}, "highest_power_factor_over_relaxation_time_1e10_W_per_m_K2_s": {"300 K": 2.4, "600 K": 6.7, "900 K": 12}, "doping_at_that_power_factor_per_cm3": {"300 K": 2e+19, "600 K": 5e+19, "900 K": 1e+20}, "seebeck_coefficient_at_that_power_factor_microvolt_per_K": {"300 K": -131, "600 K": -134, "900 K": -132}, "gap_of_these_bands_eV": 1.97}, "ground_state": {"method": "r²SCAN", "program": "dft", "energy_above_hull_meV_per_atom": 2, "magnetic_order": "none"}, "notes_on_the_results": {"notes": ["The bands have a gap of 1.97 eV, against a gap of 1.97 eV without spin–orbit coupling.", "Within 0.3 eV of their bottom, the conduction bands have minima at Γ (one valley).", "The sums count the calculated bands' states within 1.2 eV of the band edges, with BoltzTraP2's limit on the Fermi function's argument (fd._FD_XMAX) set to 60. For the second set, our script finds the mean squared velocity at each energy in bins of 0.005 meV, on up to eight randomly shifted k-meshes.", "BoltzTraP2 interpolated the bands from 441 k-points that symmetry leaves distinct, and misses further points near the edges by about 1 meV. The crystal's lattice planes lie up to 9.4 Å apart, so each k-point near a band edge was put on a line of 16 across the zone, at right angles to those planes. As a check, the sums were repeated with lines of half as many, and with a Fourier series that is smoother from one line to the next, each time with other random shifts. That changes the given tables of Seebeck coefficients and conductivities by 4% or less, with a coefficient's size taken as at least 86 μV/K and at most 500.", "A null Seebeck coefficient at one doping is where the Fermi level would lie over 0.5 eV beyond the gap, which wasn't calculated."]}, "run_times": {"this_property": ["r²SCAN+SOC single point with band energies, 3 runs (25 atoms, 24 k-points): from 21 s (bands at 28 k-points) to 31 s (bands at 17 k-points) on 16 vCPUs, summing to 75 s.", "r²SCAN+SOC single point with band energies, 3 runs (25 atoms, 24 k-points): from 2.0 min (bands at 129 k-points) to 3.9 min (bands at 128 k-points) on 16 vCPUs (Intel Xeon), summing to 8.2 min.", "BoltzTraP2, band interpolation and Boltzmann transport, 3 runs (25 atoms, 22 bands): from 41 s (221 irreducible k-points) to 46 s (441 irreducible k-points) on 4 vCPUs (AMD EPYC), summing to 2.1 min.", "BoltzTraP2, band interpolation and search for valleys (25 atoms, 22 bands, 62 irreducible k-points): 3 s on 4 vCPUs (AMD EPYC).", "Together these used 2.7 vCPU-hours."]}}